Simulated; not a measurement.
{"formula": "Sr2SnO4", "space_group": "I4/mmm", "property": "point defect", "of": {"defect": "N on O's site", "site": ["O", "4c", 0, 0.5, 0]}, "method": {"name": "HSE06 supercell at one k-point, with the atoms held where r²SCAN left them after a search in PBEsol, and corrected for its size", "program": "VASP 6.6.1, with our DFT code for the band gap and the permittivities, and pydefect 0.10.1 for the correction", "known_error": "Only two deep acceptors' levels were checked, which were 0.06 and 0.13 eV deeper than measured."}, "notes": ["Each charge's spin was chosen in PBEsol, at a k-point that splits degenerate levels, so a higher one may be the true one. Only the nearest neighbours are listed, so longer bonds may be left out.", "The remaining notes are on the crystal's structure and ground state.", "The gap in r²SCAN is typically 20 to 30% too narrow, by our tests."], "caution": "Some of these results are doubtful; see the notes after them.", "values": {"host_band_gap_eV": 4.51, "stable_charges": [3, 2, 1, 0, -1], "transition_levels": [{"charges": "+3/+2", "above_valence_band_eV": 0.8, "below_conduction_band_eV": 3.71}, {"charges": "+2/+1", "above_valence_band_eV": 1.62, "below_conduction_band_eV": 2.89}, {"charges": "+1/0", "above_valence_band_eV": 1.7, "below_conduction_band_eV": 2.81}, {"charges": "0/-1", "above_valence_band_eV": 2.0, "below_conduction_band_eV": 2.51}]}, "structure": {"cell": {"a": 4.057, "c": 12.622}, "sites": [["Sr", "4e", 0, 0, 0.3537], ["Sn", "2a", 0, 0, 0], ["O", "4c", 0, 0.5, 0], ["O", "4e", 0, 0, 0.1633]], "relaxed_in": "r²SCAN", "starting_structure": "a calculated one from the Materials Project"}, "ground_state": {"method": "r²SCAN", "program": "our DFT code", "energy_above_hull_meV_per_atom": 6, "magnetic_order": "none"}, "notes_on_the_results": {"notes": ["Charges from +3 to −1 were calculated, in a supercell of 63 atoms whose images lie 10.7 Å apart. There, at one mean-value k-point, away from Γ, VASP relaxed 16 defect structures with PBEsol, and then, with r²SCAN, the best at each charge that the defect held. A relaxation stops, often at its first step in the second functional, once it is predicted to gain under 4 meV more in the first or 8 meV in the second, and that gain is counted. One that runs out of steps may have up to 50 meV left. The size correction (after Kumagai and Oba) uses a static permittivity of 12 to 28 by axis. Of two sites it is on the one that is lowest at a charge of −1, by 0.22 eV in PBEsol. Its other charges were started only there, and on another site its levels may differ.", "VASP then ran HSE06 on five of the defect's structures and on the perfect cell, with the atoms held. Those are the states that were stable in r²SCAN or might become so, and the hybrid hasn't tested any other charge. The valence-band top is the perfect cell's highest level, moved by r²SCAN's step from its k-point to the true top, and the gap of 4.5 eV is HSE06's by our DFT code. These values leave out spin–orbit coupling, which hardly changes the ground state's gap.", "As the Fermi level rises through the gap, the defect's charge goes from +3 to +2, then +1, then 0, then −1. (+3/+2) lies 0.80 eV above the valence-band top and 3.71 eV below the conduction-band bottom. (+2/+1) lies 1.62 eV above the valence-band top and 2.89 eV below the conduction-band bottom. (+1/0) lies 1.70 eV above the valence-band top and 2.81 eV below the conduction-band bottom. (0/−1) lies 2.00 eV above the valence-band top and 2.51 eV below the conduction-band bottom.", "Counting from the valence-band top, the study from r²SCAN's energies, in the same gap, has (+3/+2) at 0.81 eV; (+2/0) at 1.49 eV; (0/−1) at 2.09 eV.", "At a charge of −1, it has 2 Sn at 2.00 Å and 4 Sr at 2.74 Å, where O had 2 Sn at 2.03 Å and 4 Sr at 2.74 Å. At a charge of 0, with one unpaired electron and 72% of the atoms' spin on one N, it has 2 Sn at 2.06 Å and 4 Sr at 2.77 Å, where O had 2 Sn at 2.03 Å and 4 Sr at 2.74 Å. At a charge of +1, it has 1 O at 1.60 Å, 2 Sn at 2.05 to 2.21 Å and 2 Sr at 2.64 Å, where O had 2 Sn at 2.03 Å and 4 Sr at 2.74 Å (of which 2 Sr are now 3.04 Å away), and lies 0.5 Å off the site, and one O atom has moved 1.1 Å towards the defect's site. At a charge of +2, with one unpaired electron and 88% of the atoms' spin on one N and one O, it has 1 O at 1.36 Å, 1 Sn at 2.10 Å and 2 Sr at 2.71 Å, where O had 2 Sn at 2.03 Å and 4 Sr at 2.74 Å (of which 2 Sr are now 3.36 Å away and 1 Sn is now 2.32 Å away), and lies 0.8 Å off the site, and one O atom has moved 1.5 Å off its site. At a charge of +3, with two unpaired electrons and 84% of the atoms' spin on one N and one O, it has 1 O at 1.27 Å and 2 Sr at 2.66 Å, where O had 2 Sn at 2.03 Å and 4 Sr at 2.74 Å (of which 2 Sr are now 3.53 Å away and 2 Sn are now 2.26 to 2.57 Å away), and lies 1.0 Å off the site, and one O atom has moved 1.4 Å off its site.", "At a charge of +3, HSE06 leaves a force of 1.0 eV/Å, net of any in the perfect cell, on an atom, so that state might gain up to some tenths of an eV by relaxing.", "At a charge of +3 at least one starting structure didn't settle, or rearranged the whole cell, and is left out.", "The charge +1 is stable by only 0.04 eV, which is within this method's error, so it may not be stable at all. In the study in r²SCAN, the last hole at a charge of +3 is bound hardly more deeply, if at all, than one that traps itself in the perfect crystal, which gains 0.68 eV with its self-interaction avoided. So it may belong or pass to the host, and that charge may not be stable. HSE06 often makes so wide a gap too narrow, by a few tenths of an eV or, in the widest, by over 2 eV, so levels may lie further from one edge or both than is given, and one just inside the true gap may be missed.", "The remaining notes are on the crystal's structure and ground state.", "The crystal lies 6 meV per atom above another structure of this formula, one from the Materials Project in space group P4_2/ncm."]}, "run_times": {"this_property": ["Our DFT code, r²SCAN single point (7 atoms, 100 k-points): 3 s on 4 vCPUs (AMD EPYC).", "Our DFT code, HSE06 single point with band energies (7 atoms, 75 k-points, bands at 2 k-points): 16 s on 16 vCPUs (AMD EPYC).", "Our DFT code, r²SCAN single point with band energies (7 atoms, 243 k-points, bands at 4 k-points): 4 s on 4 vCPUs (AMD EPYC).", "Our DFT code, r²SCAN DFPT Γ-point phonons, permittivity and Born charges with their ground state (7 atoms, 100 k-points, further k-points of its own for the field's response): 16 s on 4 vCPUs (AMD EPYC).", "pydefect, finite-size charge corrections, 21 runs: 2 to 4 s each on 4 vCPUs (AMD EPYC), summing to 54 s.", "Its runs, timed or not, include those on the perfect crystal, and the semilocal search for the defect's structures."]}}